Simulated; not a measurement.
{"formula": "SrMo2O2(P2O7)2", "space_group": "P2_1/c", "property": "electronic permittivity and Born charges", "method": {"name": "HSE06 perturbation theory, with the ions held, on the structure from r²SCAN+U (U = 2.7 eV on Mo), in its magnetic order", "program": "dft", "known_error": "In our tests of HSE06 on 15 magnetic insulators, beside four in which it gave no value or didn't finish, the electronic permittivity was typically 6% from the measured one, and no crystal's mean error was much over 10%, except in two compounds of Eu, whose values were 20 and 51% too high, but no tested crystal had a moment on a 4d or 5d metal."}, "notes": ["The indices and the reflectance, at normal incidence, hold well below the gap and above the vibrations, and the polarisability is by Clausius and Mossotti's relation. A single permittivity is a mean over directions, and the single index and the reflectance follow from the mean electronic permittivity. The principal indices are listed lowest first, and the birefringence is their spread.", "Tensors have x along a and y in the plane of a and b, and a Born tensor is that of the atom at its site's listed position, with a row for each direction of the field. An element's sites are numbered in the structure's order.", "The structure's stability wasn't tested in HSE06.", "The remaining notes are on the crystal's structure and ground state.", "The gap in r²SCAN+U may be too narrow, but a U on Mo or W can also open a gap in a crystal that is really a metal.", "r²SCAN+U can choose the wrong magnetic order, or give one to a crystal that really has none.", "A U can give moments to a compound with one d electron that really has none, as it does the metal SrVO₃, and VO₂, whose ions really pair."], "structure": {"cell": {"a": 7.956, "b": 7.76, "c": 12.309, "beta": 129.27}, "sites": [["Sr", "2a", 0, 0, 0], ["Mo", "4e", 0.3909, 0.2187, 0.8373], ["P", "4e", 0.038, 0.615, 0.2138], ["P", "4e", 0.3456, 0.0981, 0.5638], ["O", "4e", 0.0823, 0.1506, 0.2284], ["O", "4e", 0.0988, 0.7308, 0.6743], ["O", "4e", 0.1372, 0.0048, 0.4312], ["O", "4e", 0.2206, 0.0124, 0.8118], ["O", "4e", 0.2773, 0.2046, 0.6349], ["O", "4e", 0.369, 0.6214, 0.585], ["O", "4e", 0.4289, 0.2202, 0.5106], ["O", "4e", 0.4953, 0.0406, 0.3385]], "relaxed_in": "r²SCAN+U (U = 2.7 eV on Mo)", "starting_structure": "a calculated one from the Materials Project"}, "values": {"electronic_permittivity": 3.07, "refractive_index": 1.75, "principal_refractive_indices": [1.728, 1.752, 1.773], "birefringence": 0.045, "reflectance_below_the_gap": 0.075, "electronic_polarisability_Å3_per_formula_unit": 28.6, "electronic_permittivity_tensor": [[3.14, 0, -0.02], [0, 3.07, 0], [-0.02, 0, 2.99]], "born_charges_e": [{"site": "Sr", "mean": 2.9, "tensor": [[2.93, -0.03, -0.06], [-0.14, 2.89, -0.41], [0.09, -0.12, 2.88]]}, {"site": "Mo", "mean": 5.21, "tensor": [[5.57, 0.01, -0.22], [0.02, 5.35, 0.52], [0.14, 0.9, 4.7]]}, {"site": "P1", "mean": 3.9, "tensor": [[4.2, -0.44, 0.63], [-0.91, 3.82, -0.93], [0.48, -0.19, 3.69]]}, {"site": "P2", "mean": 4.21, "tensor": [[4.2, -0.24, -0.11], [-0.3, 4.0, -0.75], [-1.23, 0.01, 4.42]]}, {"site": "O1", "mean": -1.99, "tensor": [[-2.98, -0.66, -0.14], [-0.9, -1.5, -0.31], [-0.03, -0.22, -1.5]]}, {"site": "O2", "mean": -1.58, "tensor": [[-1.53, 0.42, 0.14], [0.33, -1.91, -0.51], [0.02, -0.26, -1.32]]}, {"site": "O3", "mean": -1.72, "tensor": [[-1.29, -0.05, -0.64], [-0.12, -1.23, 0.02], [-0.49, 0.13, -2.65]]}, {"site": "O4", "mean": -2.09, "tensor": [[-1.92, -1.39, -0.78], [-1.45, -2.89, -0.98], [-0.7, -1.01, -1.44]]}, {"site": "O5", "mean": -2.03, "tensor": [[-1.94, 0.67, 1.16], [0.62, -1.42, -0.44], [1.31, -0.61, -2.72]]}, {"site": "O6", "mean": -1.47, "tensor": [[-2.22, -0.79, -0.77], [-0.76, -1.16, -0.39], [-0.68, -0.28, -1.03]]}, {"site": "O7", "mean": -1.95, "tensor": [[-2.09, -0.8, 1.04], [-0.77, -1.53, 0.76], [1.29, 0.81, -2.23]]}, {"site": "O8", "mean": -1.93, "tensor": [[-1.46, 1.07, -0.27], [0.98, -2.98, 0.79], [-0.17, 0.72, -1.36]]}]}, "ground_state": {"method": "r²SCAN+U", "program": "dft", "energy_above_hull_meV_per_atom": 0, "magnetic_order": "antiferromagnetic"}, "run_times": {"this_property": ["HSE06 single point (46 atoms, 8 k-points, spin-polarised): 15 min on 16 vCPUs (AMD EPYC).", "HSE06 DFPT permittivity and Born charges with their ground state (46 atoms, 8 k-points, spin-polarised): 31 min on 32 vCPUs (AMD EPYC).", "Together these used 21 vCPU-hours."]}}